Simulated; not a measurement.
{"material": "amorphous Ho₂O₃ on Ge₇Sn", "family": "amorphous insulators on silicon, germanium and other cubic channels", "design": {"channel": "Ge7Sn", "host": "Ho", "guest": null, "share": 0.3, "nitrogen": 0}, "what": "one periodic stack of amorphous Ho₂O₃ and Ge₇Sn(001), with two interfaces", "formula": "Ho50Sn12Ge76O91", "method": "A stack is periodic, with two abrupt interfaces on Ge₇Sn(001), and has no native oxide, interlayer, hydrogen or fixed charge. The insulator has just enough extra anions to take the electrons of the faces' cut bonds. The channel is an unstrained, ordered cell of eight atoms, and not a random alloy. The insulator was melted and quenched between the faces by the learned potential PET-MAD, with every mass set to 25 u, under restraints that keep the channel whole, its back bonds free of anions, the anions apart and the film unpolarised. Then r²SCAN relaxed it for up to about eight steps at one k-point, with the channel's inner planes held, and lined up the two sides by the potentials at their atoms. The insulator's edges are medians over 6 cells of the glass alone, which PET-MAD quenched and r²SCAN relaxed. They are from PBE0 with 1/ε∞ of exact exchange, in one snapshot of PET-MAD's zero-point and 300 K vibrations. The channel's edges are HSE06's at r²SCAN's lattice, with the valence edge raised as spin–orbit coupling raises r²SCAN's. The code is our DFT code, but for the channel's lattice and spin–orbit shift and the glass's ε∞, which are VASP's.", "check_against_measurements": {"summary": "This method failed its check, against internal photoemission from one group on 12 channels and photoemission from seven groups on silicon. Between channels, a change in the insulator's conduction edge over the channel's valence edge was 0.68 eV off (root mean square), where 0.5 was allowed and predicting no change gives 0.70. A change of insulator was 0.69 eV off for electrons, against 0.64, and 0.87 for holes, against 0.92. Without silica, both were about twice as far off as predicting no change. Against internal photoemission, the conduction edges of insulators other than silica lay 0.5 eV too low on silicon, on average, and 0.5 eV too high on germanium. Barriers for holes were 0.7 eV too high on average, and Al₂O₃'s and HfO₂'s on silicon 0.9 to 2.3 eV too high. Nine of the alloy channels weren't compared, SiGe among them. The channel's gap, which the barrier for electrons subtracts, is unchecked, as are the density, the permittivity and the bonds.", "properties": {}}, "known_limit": "Where our DFT code holds a lanthanide's 4f shell in the core, it uses pslibrary's PAW files with an added f projector. That projector was set by agreement with VASP, so a repeat in VASP isn't wholly independent.", "caveats": ["The potential feels no long-range field, and it sets where the ions near the interface end up, and so the interface's dipole. Melting eight pairs again in r²SCAN moved their mean barriers by up to 0.7 eV, and the standard errors leave that out.", "A stack has a gap if r²SCAN gives it over 0.3 eV at its one k-point. The others are averaged in, and the mean is unsound if they are the majority.", "The learned potential treated Ho as Y. DFT has Ho with its 4f shell in the core, so the edges leave out any 4f levels.", "By our own rule, a cell is partly crystallised if its cations' strongest Bragg peak is over half a perfect crystal's. Glassy ones have 0.15 to 0.4 of it, and some lie between.", "The hybrid's gaps of these glasses can miss those of real films by about 2 eV either way. Silica's is 9.9 eV against a measured 8.9 (Afanas'ev and Stesmans, 2000)."], "caution": "Some of these results are doubtful; see the notes after them.", "this_stack": {"electron_barrier_ev": 3.138, "hole_barrier_ev": 2.087, "r2scan_gap_at_one_k_point_ev": 0.462}, "mean_of_all_stacks": {"electron_barrier_ev": 2.734, "hole_barrier_ev": 2.49, "percent_with_a_gap": 100.0}, "partly_crystallised": false, "strongest_bragg_peak_of_the_cations": 0.367, "mean_atom_of_the_channel_faces": {"bonds_to_insulator_anions": 2.0, "bonds_to_insulator_cations": 0.0, "bonds_along_the_face": 0.0, "share_with_under_four_bonds": 0.0}, "largest_force_left_ev_angstrom": 0.237, "quench_ps": 13.8, "structure_from_learned_potential": {"lattice_angstrom": [[11.592, 0.0, 0.0], [0.0, 11.592, 0.0], [0.0, 0.0, 32.276]], "sites_fractional": [["Ge", 0.9901, 0.975, 0.4569], ["Ge", 0.2782, 0.3092, 0.4587], ["Ge", 0.0252, 0.5284, 0.4561], ["Ge", 0.222, 0.7407, 0.4621], ["Ge", 0.5184, 0.0254, 0.4474], ["Ge", 0.734, 0.2394, 0.44], ["Ge", 0.5255, 0.4848, 0.4506], ["Ge", 0.7434, 0.7874, 0.4579], ["Ge", 0.1365, 0.397, 0.4082], ["Sn", 0.3582, 0.1399, 0.4094], ["Ge", 0.1224, 0.8666, 0.4094], ["Sn", 0.388, 0.6398, 0.4145], ["Ge", 0.6238, 0.3724, 0.3975], ["Sn", 0.8972, 0.1248, 0.4056], ["Ge", 0.6264, 0.8859, 0.4039], ["Sn", 0.8626, 0.6323, 0.4127], ["Ge", 0.0166, 0.266, 0.3612], ["Ge", 0.2417, 0.9947, 0.3626], ["Ge", 0.9979, 0.75, 0.3618], ["Ge", 0.2598, 0.5115, 0.3617], ["Ge", 0.4952, 0.2483, 0.3578], ["Ge", 0.7551, 0.003, 0.3593], ["Ge", 0.5057, 0.7592, 0.3606], ["Ge", 0.7508, 0.5015, 0.3595], ["Ge", 0.125, 0.125, 0.3157], ["Ge", 0.375, 0.375, 0.3157], ["Ge", 0.125, 0.625, 0.3157], ["Ge", 0.375, 0.875, 0.3157], ["Ge", 0.625, 0.125, 0.3157], ["Ge", 0.875, 0.375, 0.3157], ["Ge", 0.625, 0.625, 0.3157], ["Ge", 0.875, 0.875, 0.3157], ["Ge", 0.0041, 0.9959, 0.2723], ["Ge", 0.2459, 0.2541, 0.2723], ["Ge", 0.0041, 0.4959, 0.2723], ["Ge", 0.2459, 0.7541, 0.2723], ["Ge", 0.5041, 0.9959, 0.2723], ["Ge", 0.7459, 0.2541, 0.2723], ["Ge", 0.5041, 0.4959, 0.2723], ["Ge", 0.7459, 0.7541, 0.2723], ["Ge", 0.125, 0.375, 0.226], ["Sn", 0.375, 0.125, 0.226], ["Ge", 0.125, 0.875, 0.226], ["Sn", 0.375, 0.625, 0.226], ["Ge", 0.625, 0.375, 0.226], ["Sn", 0.875, 0.125, 0.226], ["Ge", 0.625, 0.875, 0.226], ["Sn", 0.875, 0.625, 0.226], ["Ge", 0.0041, 0.2541, 0.1796], ["Ge", 0.2459, 0.9959, 0.1796], ["Ge", 0.0041, 0.7541, 0.1796], ["Ge", 0.2459, 0.4959, 0.1796], ["Ge", 0.5041, 0.2541, 0.1796], ["Ge", 0.7459, 0.9959, 0.1796], ["Ge", 0.5041, 0.7541, 0.1796], ["Ge", 0.7459, 0.4959, 0.1796], ["Ge", 0.125, 0.125, 0.1362], ["Ge", 0.375, 0.375, 0.1362], ["Ge", 0.125, 0.625, 0.1362], ["Ge", 0.375, 0.875, 0.1362], ["Ge", 0.625, 0.125, 0.1362], ["Ge", 0.875, 0.375, 0.1362], ["Ge", 0.625, 0.625, 0.1362], ["Ge", 0.875, 0.875, 0.1362], ["Ge", 0.9955, 0.0025, 0.0944], ["Ge", 0.2557, 0.2471, 0.0943], ["Ge", 0.0066, 0.4937, 0.093], ["Ge", 0.2475, 0.7558, 0.0913], ["Ge", 0.5132, 0.9896, 0.0903], ["Ge", 0.7435, 0.2593, 0.0879], ["Ge", 0.5089, 0.4973, 0.0902], ["Ge", 0.7466, 0.7533, 0.0929], ["Ge", 0.1433, 0.3788, 0.0517], ["Sn", 0.3852, 0.122, 0.0454], ["Ge", 0.1178, 0.8838, 0.0513], ["Sn", 0.3918, 0.6393, 0.0441], ["Ge", 0.6324, 0.389, 0.0367], ["Sn", 0.8749, 0.1262, 0.0423], ["Ge", 0.6474, 0.8799, 0.042], ["Sn", 0.8594, 0.6076, 0.0476], ["Ge", 0.0383, 0.2464, 0.0077], ["Ge", 0.2183, 0.0216, 0.0039], ["Ge", 0.9832, 0.7608, 0.0116], ["Ge", 0.2805, 0.4804, 0.0043], ["Ge", 0.4861, 0.2732, 0.9966], ["Ge", 0.7845, 0.9776, 0.9879], ["Ge", 0.5403, 0.7503, 0.9952], ["Ge", 0.7425, 0.5279, 0.9818], ["Ho", 0.4131, 0.6909, 0.7118], ["O", 0.2887, 0.3712, 0.7798], ["O", 0.8128, 0.1322, 0.7583], ["O", 0.4217, 0.7465, 0.877], ["O", 0.1229, 0.6309, 0.4816], ["Ho", 0.9927, 0.2175, 0.9045], ["O", 0.247, 0.6663, 0.7469], ["O", 0.4687, 0.3045, 0.5437], ["O", 0.4919, 0.7377, 0.7785], ["O", 0.4914, 0.0048, 0.5007], ["O", 0.0942, 0.5673, 0.8837], ["Ho", 0.3116, 0.4865, 0.6356], ["Ho", 0.8682, 0.6757, 0.6132], ["O", 0.1816, 0.0862, 0.7947], ["O", 0.7338, 0.5796, 0.7449], ["O", 0.2247, 0.2768, 0.5081], ["O", 0.5688, 0.3395, 0.6828], ["O", 0.3603, 0.3612, 0.9813], ["Ho", 0.534, 0.693, 0.6114], ["O", 0.4745, 0.8728, 0.6023], ["Ho", 0.1737, 0.4119, 0.8405], ["O", 0.165, 0.0243, 0.6554], ["O", 0.1392, 0.8295, 0.6043], ["O", 0.0512, 0.9048, 0.7252], ["O", 0.6366, 0.6426, 0.9681], ["O", 0.6232, 0.1388, 0.4575], ["O", 0.8434, 0.9816, 0.6907], ["Ho", 0.0598, 0.8675, 0.9312], ["O", 0.6988, 0.7899, 0.509], ["O", 0.2418, 0.8034, 0.5115], ["Ho", 0.8432, 0.1837, 0.6932], ["Ho", 0.1133, 0.0064, 0.5683], ["O", 0.239, 0.9362, 0.9603], ["O", 0.3417, 0.2926, 0.6258], ["Ho", 0.4132, 0.8654, 0.5381], ["O", 0.9271, 0.3403, 0.5662], ["O", 0.9795, 0.461, 0.5019], ["O", 0.7038, 0.0644, 0.8411], ["O", 0.9663, 0.2494, 0.6458], ["O", 0.7438, 0.0073, 0.9366], ["O", 0.8116, 0.2564, 0.8989], ["Ho", 0.267, 0.6425, 0.9011], ["O", 0.9519, 0.01, 0.8164], ["O", 0.6937, 0.8685, 0.7606], ["O", 0.0299, 0.5607, 0.6052], ["Ho", 0.8417, 0.899, 0.5405], ["Ho", 0.1012, 0.3747, 0.5507], ["O", 0.722, 0.1622, 0.6401], ["Ho", 0.6304, 0.9962, 0.6145], ["O", 0.5114, 0.0893, 0.7823], ["O", 0.9753, 0.3278, 0.9681], ["O", 0.3162, 0.5559, 0.8449], ["Ho", 0.837, 0.9539, 0.8711], ["O", 0.2446, 0.5043, 0.5665], ["Ho", 0.1195, 0.6791, 0.5624], ["O", 0.9046, 0.8747, 0.982], ["O", 0.832, 0.5707, 0.8293], ["Ho", 0.1569, 0.2196, 0.653], ["O", 0.514, 0.1259, 0.5899], ["O", 0.8271, 0.3328, 0.8055], ["Ho", 0.187, 0.0378, 0.7278], ["O", 0.6843, 0.8155, 0.8552], ["Ho", 0.5921, 0.7014, 0.8965], ["O", 0.4927, 0.4937, 0.6058], ["Ho", 0.7937, 0.4217, 0.5319], ["Ho", 0.705, 0.6961, 0.7941], ["O", 0.146, 0.347, 0.913], ["Ho", 0.6391, 0.1582, 0.8986], ["O", 0.7607, 0.2834, 0.4909], ["O", 0.1414, 0.1487, 0.9812], ["O", 0.015, 0.5493, 0.7157], ["O", 0.9077, 0.7556, 0.6716], ["O", 0.1609, 0.4039, 0.6714], ["Ho", 0.2967, 0.2415, 0.9204], ["O", 0.5464, 0.3523, 0.7748], ["Ho", 0.4687, 0.4261, 0.83], ["Ho", 0.9924, 0.6711, 0.8373], ["O", 0.2987, 0.9966, 0.5706], ["O", 0.7332, 0.0512, 0.5559], ["O", 0.9, 0.7517, 0.7793], ["Ho", 0.9935, 0.9195, 0.6571], ["Ho", 0.3486, 0.1276, 0.8255], ["O", 0.0446, 0.6943, 0.9675], ["Ho", 0.3025, 0.8824, 0.6357], ["O", 0.9403, 0.0016, 0.5965], ["O", 0.8636, 0.8881, 0.4679], ["Ho", 0.6806, 0.4899, 0.6893], ["O", 0.0138, 0.9981, 0.51], ["Ho", 0.6098, 0.1776, 0.5286], ["O", 0.494, 0.0412, 0.8757], ["Ho", 0.0385, 0.4986, 0.9415], ["Ho", 0.3381, 0.1885, 0.5681], ["Ho", 0.1916, 0.4849, 0.737], ["O", 0.6985, 0.3039, 0.5702], ["O", 0.3485, 0.3008, 0.8609], ["O", 0.6015, 0.4977, 0.4974], ["O", 0.6082, 0.3016, 0.8552], ["Ho", 0.7604, 0.4202, 0.8646], ["O", 0.2006, 0.8166, 0.8905], ["Ho", 0.0593, 0.7261, 0.7421], ["Ho", 0.8852, 0.4815, 0.7659], ["O", 0.3689, 0.4985, 0.7032], ["Ho", 0.3646, 0.9235, 0.9026], ["O", 0.5893, 0.6708, 0.68], ["O", 0.7889, 0.5187, 0.6346], ["O", 0.0688, 0.5161, 0.7952], ["O", 0.5008, 0.2133, 0.9469], ["Ho", 0.3244, 0.738, 0.8096], ["O", 0.3437, 0.151, 0.7119], ["O", 0.2244, 0.543, 0.9591], ["O", 0.4557, 0.6833, 0.5485], ["O", 0.6006, 0.5468, 0.8597], ["O", 0.944, 0.7471, 0.5557], ["Ho", 0.5559, 0.3004, 0.617], ["O", 0.716, 0.8045, 0.6135], ["O", 0.5933, 0.9488, 0.678], ["Ho", 0.4237, 0.3255, 0.7261], ["O", 0.2547, 0.0829, 0.8852], ["O", 0.8206, 0.5123, 0.9353], ["O", 0.3879, 0.4185, 0.4702], ["Ho", 0.5621, 0.9377, 0.8211], ["Ho", 0.6736, 0.2168, 0.7951], ["O", 0.8365, 0.377, 0.7083], ["O", 0.0468, 0.2706, 0.8433], ["O", 0.1296, 0.7862, 0.8069], ["Ho", 0.4321, 0.4942, 0.5403], ["Ho", 0.9827, 0.1871, 0.7891], ["O", 0.9521, 0.8086, 0.8805], ["O", 0.0506, 0.1722, 0.7234], ["Ho", 0.9676, 0.4449, 0.6589], ["O", 0.3418, 0.8911, 0.7061], ["O", 0.9997, 0.028, 0.902], ["Ho", 0.8525, 0.1843, 0.5918], ["Ho", 0.719, 0.8142, 0.6892], ["O", 0.1434, 0.1987, 0.5832], ["O", 0.4948, 0.8162, 0.9497], ["Ho", 0.869, 0.9432, 0.7583], ["Ho", 0.1273, 0.954, 0.8396], ["O", 0.3485, 0.9259, 0.826], ["Ho", 0.4749, 0.0159, 0.7201], ["O", 0.3542, 0.6914, 0.6447]]}, "structure_after_r2scan": {"lattice_angstrom": [[11.592, 0.0, 0.0], [0.0, 11.592, 0.0], [0.0, 0.0, 32.276]], "sites_fractional": [["Ge", 0.9867, 0.9689, 0.4556], ["Ge", 0.267, 0.3011, 0.4575], ["Ge", 0.0188, 0.5189, 0.4554], ["Ge", 0.2161, 0.7319, 0.4604], ["Ge", 0.5135, 0.0123, 0.4468], ["Ge", 0.7217, 0.2296, 0.4401], ["Ge", 0.5134, 0.4744, 0.4514], ["Ge", 0.7421, 0.7824, 0.4547], ["Ge", 0.1322, 0.3928, 0.4071], ["Sn", 0.3562, 0.1321, 0.4104], ["Ge", 0.1183, 0.8601, 0.4084], ["Sn", 0.386, 0.634, 0.4147], ["Ge", 0.6171, 0.3666, 0.398], ["Sn", 0.8937, 0.1253, 0.4071], ["Ge", 0.6247, 0.881, 0.4022], ["Sn", 0.8608, 0.626, 0.4122], ["Ge", 0.0131, 0.2633, 0.3604], ["Ge", 0.2385, 0.9922, 0.362], ["Ge", 0.9942, 0.7464, 0.3606], ["Ge", 0.2571, 0.5083, 0.3613], ["Ge", 0.4909, 0.2434, 0.3576], ["Ge", 0.7542, 0.0019, 0.3592], ["Ge", 0.5022, 0.7554, 0.3597], ["Ge", 0.7455, 0.4965, 0.3593], ["Ge", 0.125, 0.125, 0.3157], ["Ge", 0.375, 0.375, 0.3157], ["Ge", 0.125, 0.625, 0.3157], ["Ge", 0.375, 0.875, 0.3157], ["Ge", 0.625, 0.125, 0.3157], ["Ge", 0.875, 0.375, 0.3157], ["Ge", 0.625, 0.625, 0.3157], ["Ge", 0.875, 0.875, 0.3157], ["Ge", 0.0041, 0.9959, 0.2723], ["Ge", 0.2459, 0.2541, 0.2723], ["Ge", 0.0041, 0.4959, 0.2723], ["Ge", 0.2459, 0.7541, 0.2723], ["Ge", 0.5041, 0.9959, 0.2723], ["Ge", 0.7459, 0.2541, 0.2723], ["Ge", 0.5041, 0.4959, 0.2723], ["Ge", 0.7459, 0.7541, 0.2723], ["Ge", 0.125, 0.375, 0.226], ["Sn", 0.375, 0.125, 0.226], ["Ge", 0.125, 0.875, 0.226], ["Sn", 0.375, 0.625, 0.226], ["Ge", 0.625, 0.375, 0.226], ["Sn", 0.875, 0.125, 0.226], ["Ge", 0.625, 0.875, 0.226], ["Sn", 0.875, 0.625, 0.226], ["Ge", 0.0041, 0.2541, 0.1796], ["Ge", 0.2459, 0.9959, 0.1796], ["Ge", 0.0041, 0.7541, 0.1796], ["Ge", 0.2459, 0.4959, 0.1796], ["Ge", 0.5041, 0.2541, 0.1796], ["Ge", 0.7459, 0.9959, 0.1796], ["Ge", 0.5041, 0.7541, 0.1796], ["Ge", 0.7459, 0.4959, 0.1796], ["Ge", 0.125, 0.125, 0.1362], ["Ge", 0.375, 0.375, 0.1362], ["Ge", 0.125, 0.625, 0.1362], ["Ge", 0.375, 0.875, 0.1362], ["Ge", 0.625, 0.125, 0.1362], ["Ge", 0.875, 0.375, 0.1362], ["Ge", 0.625, 0.625, 0.1362], ["Ge", 0.875, 0.875, 0.1362], ["Ge", 0.9971, 0.9994, 0.0936], ["Ge", 0.2561, 0.2459, 0.0936], ["Ge", 0.0076, 0.491, 0.0928], ["Ge", 0.2486, 0.7543, 0.0918], ["Ge", 0.5127, 0.9879, 0.0892], ["Ge", 0.744, 0.2562, 0.0878], ["Ge", 0.5113, 0.4932, 0.0909], ["Ge", 0.7438, 0.7524, 0.0918], ["Ge", 0.1396, 0.373, 0.0501], ["Sn", 0.3806, 0.1164, 0.0435], ["Ge", 0.1187, 0.8777, 0.0502], ["Sn", 0.3864, 0.6273, 0.0452], ["Ge", 0.6301, 0.3831, 0.0363], ["Sn", 0.8734, 0.1215, 0.0412], ["Ge", 0.6385, 0.869, 0.038], ["Sn", 0.8618, 0.6073, 0.0477], ["Ge", 0.0362, 0.2396, 0.0057], ["Ge", 0.2148, 0.0135, 0.0018], ["Ge", 0.9869, 0.7537, 0.0102], ["Ge", 0.279, 0.4713, 0.0027], ["Ge", 0.4835, 0.2678, 0.9958], ["Ge", 0.788, 0.9663, 0.988], ["Ge", 0.5282, 0.7273, 0.9928], ["Ge", 0.7462, 0.5239, 0.9831], ["Ho", 0.3924, 0.6768, 0.7087], ["O", 0.2642, 0.3374, 0.7759], ["O", 0.8068, 0.1183, 0.7577], ["O", 0.4362, 0.7573, 0.8661], ["O", 0.1157, 0.6235, 0.4793], ["Ho", 0.0026, 0.2032, 0.9021], ["O", 0.2406, 0.6468, 0.7481], ["O", 0.4497, 0.2878, 0.5422], ["O", 0.4573, 0.7842, 0.7657], ["O", 0.4856, 0.9843, 0.4992], ["O", 0.1073, 0.5563, 0.8827], ["Ho", 0.3008, 0.4662, 0.6362], ["Ho", 0.8413, 0.665, 0.6102], ["O", 0.1582, 0.0739, 0.7895], ["O", 0.7249, 0.5614, 0.7499], ["O", 0.2057, 0.2696, 0.5054], ["O", 0.5603, 0.3309, 0.6843], ["O", 0.3597, 0.3549, 0.9794], ["Ho", 0.5156, 0.6786, 0.6118], ["O", 0.4591, 0.8595, 0.6023], ["Ho", 0.1755, 0.3986, 0.8385], ["O", 0.1512, 0.0156, 0.6523], ["O", 0.1264, 0.8173, 0.6023], ["O", 0.0389, 0.887, 0.7214], ["O", 0.637, 0.6315, 0.9671], ["O", 0.6124, 0.1291, 0.4578], ["O", 0.8317, 0.9726, 0.6879], ["Ho", 0.0598, 0.852, 0.9286], ["O", 0.6979, 0.7816, 0.5056], ["O", 0.2348, 0.7972, 0.5087], ["Ho", 0.8268, 0.1758, 0.6929], ["Ho", 0.1024, 0.9972, 0.5688], ["O", 0.2349, 0.9319, 0.9571], ["O", 0.3374, 0.2751, 0.6308], ["Ho", 0.4008, 0.8533, 0.5381], ["O", 0.9144, 0.3083, 0.559], ["O", 0.9709, 0.4536, 0.5012], ["O", 0.6998, 0.053, 0.8439], ["O", 0.9421, 0.2473, 0.6436], ["O", 0.7498, 0.9976, 0.9368], ["O", 0.8209, 0.2419, 0.8979], ["Ho", 0.2794, 0.6327, 0.8992], ["O", 0.9439, 0.9969, 0.8144], ["O", 0.7028, 0.8423, 0.7562], ["O", 0.0018, 0.5468, 0.6014], ["Ho", 0.8334, 0.8952, 0.5379], ["Ho", 0.0882, 0.3582, 0.5497], ["O", 0.7034, 0.1512, 0.6408], ["Ho", 0.6126, 0.9817, 0.6168], ["O", 0.514, 0.0669, 0.7877], ["O", 0.9832, 0.3173, 0.9637], ["O", 0.3269, 0.5453, 0.8435], ["Ho", 0.839, 0.9425, 0.8696], ["O", 0.2304, 0.4851, 0.5682], ["Ho", 0.0976, 0.6663, 0.5631], ["O", 0.9097, 0.8676, 0.9806], ["O", 0.8429, 0.5562, 0.831], ["Ho", 0.1223, 0.2093, 0.6528], ["O", 0.5024, 0.1141, 0.5905], ["O", 0.8196, 0.3198, 0.8048], ["Ho", 0.1788, 0.0184, 0.7231], ["O", 0.6891, 0.803, 0.8547], ["Ho", 0.5909, 0.6902, 0.8941], ["O", 0.4781, 0.4774, 0.6053], ["Ho", 0.7837, 0.4051, 0.5325], ["Ho", 0.7306, 0.6897, 0.7967], ["O", 0.1549, 0.3346, 0.9094], ["Ho", 0.6459, 0.1462, 0.9009], ["O", 0.7433, 0.2744, 0.4908], ["O", 0.1349, 0.1373, 0.9804], ["O", 0.0064, 0.5419, 0.716], ["O", 0.8862, 0.7441, 0.6664], ["O", 0.1423, 0.3929, 0.6691], ["Ho", 0.3052, 0.2284, 0.914], ["O", 0.5267, 0.3224, 0.7767], ["Ho", 0.4778, 0.4112, 0.8321], ["Ho", 0.0022, 0.6572, 0.8377], ["O", 0.2876, 0.9859, 0.5697], ["O", 0.7166, 0.037, 0.557], ["O", 0.906, 0.7381, 0.7811], ["Ho", 0.9775, 0.9047, 0.655], ["Ho", 0.3303, 0.1308, 0.8096], ["O", 0.0443, 0.6834, 0.9662], ["Ho", 0.2882, 0.8693, 0.6339], ["O", 0.9276, 0.9922, 0.5948], ["O", 0.8547, 0.8903, 0.4647], ["Ho", 0.6692, 0.4804, 0.6925], ["O", 0.0076, 0.9869, 0.5092], ["Ho", 0.5943, 0.1656, 0.5298], ["O", 0.5041, 0.0169, 0.8875], ["Ho", 0.048, 0.4877, 0.9396], ["Ho", 0.3277, 0.1763, 0.5728], ["Ho", 0.181, 0.4673, 0.7359], ["O", 0.6842, 0.291, 0.5704], ["O", 0.3492, 0.2879, 0.8549], ["O", 0.5858, 0.4833, 0.4985], ["O", 0.6124, 0.2891, 0.8567], ["Ho", 0.7662, 0.4028, 0.8642], ["O", 0.2012, 0.7982, 0.888], ["Ho", 0.06, 0.7138, 0.7432], ["Ho", 0.8814, 0.4672, 0.7669], ["O", 0.3541, 0.479, 0.7033], ["Ho", 0.3516, 0.9199, 0.8993], ["O", 0.5728, 0.6533, 0.681], ["O", 0.7727, 0.5088, 0.6369], ["O", 0.0683, 0.504, 0.7947], ["O", 0.5058, 0.2144, 0.9457], ["Ho", 0.3184, 0.7411, 0.8075], ["O", 0.346, 0.1168, 0.7303], ["O", 0.2283, 0.5354, 0.9569], ["O", 0.4404, 0.6695, 0.5485], ["O", 0.6053, 0.5338, 0.8607], ["O", 0.9281, 0.7419, 0.5556], ["Ho", 0.5475, 0.2869, 0.6194], ["O", 0.6901, 0.7878, 0.6139], ["O", 0.5731, 0.9311, 0.6805], ["Ho", 0.4133, 0.3015, 0.7253], ["O", 0.2473, 0.0786, 0.8808], ["O", 0.8252, 0.5002, 0.9379], ["O", 0.3721, 0.4139, 0.4689], ["Ho", 0.5507, 0.9288, 0.8312], ["Ho", 0.6672, 0.1954, 0.7969], ["O", 0.8279, 0.3682, 0.7091], ["O", 0.0452, 0.259, 0.8404], ["O", 0.1296, 0.7808, 0.8052], ["Ho", 0.4158, 0.4804, 0.5413], ["Ho", 0.9799, 0.1714, 0.7866], ["O", 0.9506, 0.7933, 0.8798], ["O", 0.0383, 0.1564, 0.7179], ["Ho", 0.9512, 0.4429, 0.66], ["O", 0.3133, 0.8747, 0.7017], ["O", 0.0037, 0.0128, 0.8984], ["Ho", 0.8336, 0.1687, 0.592], ["Ho", 0.7025, 0.7978, 0.6883], ["O", 0.1323, 0.1888, 0.5832], ["O", 0.4605, 0.7615, 0.9458], ["Ho", 0.8654, 0.9321, 0.7544], ["Ho", 0.1229, 0.95, 0.8379], ["O", 0.3325, 0.9327, 0.8252], ["Ho", 0.465, 0.9571, 0.7319], ["O", 0.3386, 0.6761, 0.6433]]}, "definitions": "The barrier for holes is the channel's valence edge less the insulator's, and that for electrons is the insulator's conduction edge less the channel's. By our own rule, the glass's valence edge passes over one filled level for every 20 anions, which in oxides usually puts it 0.2 to 0.7 eV under the highest, and with nitrogen can put it further. Its conduction edge passes over up to as many empty levels that are spread over fewer than ten atoms.", "notes_on_the_results": {"caveats": ["The channel has next to no gap in this calculation, and any that the real one has would lower the barrier for electrons."]}, "run_times": ["r²SCAN and HSE06 on the channel's crystal in our DFT code (8 atoms): 55 s on 16 vCPUs (Intel Xeon).", "melt, quench and vibrations of the glass with PET-MAD, 6 runs (95 atoms): 888 to 1,069 s each on 4 vCPUs (Intel Xeon).", "r²SCAN relaxation of the glass in our DFT code, 6 runs (95 atoms): 86 to 418 s each on 16 vCPUs (AMD EPYC).", "levels of the glass in our DFT code, once with HSE06 and twice with dielectric-dependent PBE0, 6 runs (95 atoms): 182 to 625 s each on 16 vCPUs (AMD EPYC, Intel Xeon).", "melt and quench of the insulator on the channel with PET-MAD, 10 runs (229 atoms): 787 to 1,565 s each on 16 vCPUs (AMD EPYC, Intel Xeon).", "r²SCAN relaxation of the stack in our DFT code, 10 runs (229 atoms): 390 to 1,301 s each on 16 vCPUs (AMD EPYC, Intel Xeon)."]}